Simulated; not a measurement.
{"formula": "La2Cu5Au5", "space_group": "Pmmm", "property": "optical response and colour of a metal", "method": {"name": "r²SCAN", "program": "dft", "known_error": "In our tests on 21 metals, its reflectance near 633 nm missed the measured one by 4 percentage points in the median, but by 19 to 28 in copper, TiN and AuAl₂, and in an earlier test by 38 in VN."}, "notes": ["The spectrum is that of independent particles, without local fields or spin–orbit coupling. The free electrons' damping isn't calculated, but taken as 0.1 eV. The transitions between bands are smeared by 0.1 eV, and their lifetimes, which would smooth peaks and dips, are left out.", "A reflectance is a flat surface's at normal incidence, and the colour is that of its mirror reflection in daylight. They and ε are means over polarisations. The film is free-standing and has that mean ε, and the sunlight is AM1.5G. The sphere is far smaller than the wavelength, and a value for a range is a mean over photon energy.", "r²SCAN puts the filled d bands of Cu and Au too high, so any transitions from them begin too low, in a true metal by some tenths of an eV. r²SCAN misplaces the f levels of La, so the transitions from or to them are unreliable.", "The lowest plasmon is taken as the first energy at which ε₁ rises through zero with an ε₂ under 2, or under 5 if that zero is sharp."], "structure": {"cell": {"a": 4.351, "b": 5.284, "c": 9.606}, "sites": [["La", "1a", 0, 0, 0], ["La", "1g", 0, 0.5, 0.5], ["Cu", "1d", 0.5, 0, 0.5], ["Cu", "4v", 0.5, 0.2488, 0.2595], ["Au", "1f", 0.5, 0.5, 0], ["Au", "2q", 0, 0, 0.333], ["Au", "2r", 0, 0.5, 0.1825]], "relaxed_in": "r²SCAN", "starting_structure": "a calculated one from the Alexandria database"}, "values": {"unscreened_plasma_energy_of_free_electrons_eV": 4.98, "least_unscreened_plasma_energy_over_polarisations_eV": 3.85, "polarisation_of_plasmon_and_onset": "along a", "lowest_plasmon_eV": null, "interband_onset_eV": null, "reflectance_percent": {"450 nm": 47, "550 nm": 51, "633 nm": 53, "650 nm": 56}, "permittivity_at_633_nm": {"ε1": -3.9, "ε2": 8.9}, "interband_ε2": {"0.5 eV": 76, "0.75 eV": 52, "1 eV": 30, "1.25 eV": 16, "1.5 eV": 11, "2 eV": 8.9, "3 eV": 10, "5 eV": 6.9}, "plasmonic_quality_−ε1/ε2_at_633_nm": 0.45, "colour_CIELAB": {"L*": 76, "a*": 1, "b*": 3, "C*": 4}, "sunlight_absorbed_by_an_opaque_piece_percent": 35, "daylight_through_a_10_nm_film_percent": 40, "width_of_hyperbolic_range_eV": 0.0, "absorption_of_a_small_sphere_in_water_um2_per_um3": {"400 to 700 nm": 24, "700 to 1350 nm": 5.5}, "mean_interband_ε2_from_800_to_2500_nm": 34}, "ground_state": {"method": "r²SCAN", "program": "dft", "energy_above_hull_meV_per_atom": 78, "magnetic_order": "none"}, "notes_on_the_results": {"notes": ["The free electrons' plasma energy is 4.98 eV (6.4 along a, 4.3 along b and 3.9 along c). The plasmon is given for light polarised along a, where the crystal conducts best. That polarisation's ε₁ first rises through zero at 3.86 eV, but with an ε₂ of 5.4 that is too damped to count as a plasmon. That polarisation has no plasmon up to 23 eV.", "Up to 8 eV, the mean ε₂ of the transitions between bands has local peaks of 11 at 2.8 eV and 8.8 at 4.5 eV. For light polarised along a, the ε₂ of the transitions between bands is already over 1 at 0.3 eV, the lowest energy that is looked at, so no onset is given.", "At 633 nm, by axis, ε is −11 + 7.4i along a, 0.09 + 9.9i along b and −1.1 + 9.3i along c. Depending on the polarisation, it reflects 74% along a, 42% along b and 44% along c, a contrast of 32 points.", "The absorption of a small sphere of it in water has no strong, clear peak between 0.5 and 5 eV, but rises to 71 μm² per μm³ by 5 eV. The sphere's plasmon needs ε₁ near −3.5 and a small ε₂.", "From 1.96 eV to 2.90 eV, ε₁ is negative for one polarisation and positive for another, and that is the widest of several such stretches. But to count as hyperbolic it has to be larger in size than ε₂ in both, and no such range is 0.05 eV wide. Within that stretch it comes nearest at 2.48 eV, where ε is −5.2 + 6.8i along a, 1.8 + 11i along b and 1.3 + 13i along c."]}, "run_times": {"this_property": ["r²SCAN single point with independent-particle optics (12 atoms, 280 k-points, 140-point k-mesh for the optics, 197 bands, k·p interpolation between the k-points): 1.9 min on 4 vCPUs (AMD EPYC)."]}}